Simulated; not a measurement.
{"formula": "MgAg", "space_group": "Pm-3m", "property": "optical response and colour of a metal", "method": {"name": "r²SCAN", "program": "dft", "known_error": "In our tests on 21 metals, its reflectance near 633 nm missed the measured one by 4 percentage points in the median, but by 19 to 28 in copper, TiN and AuAl₂, and in an earlier test by 38 in VN."}, "notes": ["The spectrum is that of independent particles, without local fields or spin–orbit coupling. The free electrons' damping isn't calculated, but taken as 0.1 eV. The transitions between bands are smeared by 0.1 eV, and their lifetimes, which would smooth peaks and dips, are left out.", "A reflectance is a flat surface's at normal incidence, and the colour is that of its mirror reflection in daylight. They and ε are means over polarisations. The film is free-standing and has that mean ε, and the sunlight is AM1.5G. The sphere is far smaller than the wavelength, and a value for a range is a mean over photon energy. The dip is the lowest clear local minimum from 390 to 750 nm, and its place is only rough.", "r²SCAN puts the filled d bands of Ag too high, so any transitions from them begin too low, in a true metal by some tenths of an eV.", "The lowest plasmon is taken as the first energy at which ε₁ rises through zero with an ε₂ under 2, or under 5 if that zero is sharp. The strongest peak of energy loss can lie far higher. Over 8 eV ε₁ often grazes zero, so the plasmon can be many eV wide, and another zero could have counted. Its energy hasn't been tested against measurement."], "structure": {"cell": {"a": 3.304}, "sites": [["Mg", "1a", 0, 0, 0], ["Ag", "1b", 0.5, 0.5, 0.5]], "relaxed_in": "r²SCAN", "starting_structure": "a measured one from the Crystallography Open Database"}, "values": {"unscreened_plasma_energy_of_free_electrons_eV": 8.62, "lowest_plasmon_eV": 8.05, "interband_onset_eV": null, "reflectance_percent": {"450 nm": 83, "550 nm": 77, "633 nm": 63, "650 nm": 64}, "permittivity_at_633_nm": {"ε1": -8.5, "ε2": 18}, "dip_in_reflectance": {"wavelength_nm": 630, "reflectance_percent": 63}, "interband_ε2": {"0.5 eV": 12, "0.75 eV": 19, "1 eV": 6.7, "1.25 eV": 6.5, "1.5 eV": 8.3, "2 eV": 19, "3 eV": 3.6, "5 eV": 2.3}, "plasmonic_quality_−ε1/ε2_at_633_nm": 0.47, "colour_CIELAB": {"L*": 89, "a*": -6, "b*": -6, "C*": 9}, "sunlight_absorbed_by_an_opaque_piece_percent": 18, "daylight_through_a_10_nm_film_percent": 19, "absorption_of_a_small_sphere_in_water_um2_per_um3": {"400 to 700 nm": 11, "700 to 1350 nm": 3.1}, "mean_interband_ε2_from_800_to_2500_nm": 10}, "ground_state": {"method": "r²SCAN", "program": "dft", "energy_above_hull_meV_per_atom": 0, "magnetic_order": "none"}, "notes_on_the_results": {"notes": ["With the transitions between bands, the lowest plasmon lies at 8.05 eV, where the mean ε₁ rises through zero and ε₂, with the free electrons' part, is 1.1.", "Up to 8 eV, the mean ε₂ of the transitions between bands has local peaks of 20 at 0.7 eV, 23 at 2.1 eV and 3.5 at 4.2 eV. It is already over 1 at 0.3 eV, the lowest energy that is looked at, so no onset is given. A clear window, in which it stays under 1 just above the plasmon, is looked for only where the plasmon lies under 5 eV.", "Between 0.5 and 5 eV, a small sphere of it in water absorbs with its most prominent peak at 4.91 eV, where its cross-section for each volume is 191 μm² per μm³ and ε is −2.6 + 2.4i. The sphere's plasmon needs ε₁ near −3.5 and a small ε₂."]}, "run_times": {"this_property": ["r²SCAN single point with independent-particle optics (2 atoms, 1,458 k-points, 12 empty bands): 20 s on 4 vCPUs (Intel Xeon Platinum 8375C)."]}}